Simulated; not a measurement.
{"series": "Cr in place of Pt at the dislocations of Pt", "what_changes": "the dislocation", "about": "These values are gathered from the members' own records, and the series may have further members that aren't given here. A pair of members is compared in the methods that have both. The methods disagree on it if two put it in opposite orders, each by more than any stated margin, and it's otherwise too close to tell if one is within that margin. Signs are counted likewise. A percentage is null where the mean size is within the margin. Agreement between methods doesn't show that they're right.", "quantities": [{"quantity": "the binding energy at the best place found, in eV (positive for attraction)", "methods_and_checks": ["Plane-wave PAW DFT, on periodic arrays of dislocations 1 to 4 nm apart. PBEsol relaxed the structures, or RPBE those of Fe, Co and Ni, and the other methods are single points. This kind of calculation narrowly missed its check against measurements. r²SCAN gave 9 of 13 bindings within a factor of 1.5 (median error 18%), while H in Al, N in Fe, O in Ta and Ag in Al were 36 to 70% too weak. Differences between like cases had 13 of 16 signs right, but a median error of 53%, where 50% was allowed. That covers only the hosts Al, Fe, Ni, Cu, Ag, Ta and W."], "members": [{"member": "1/2⟨110⟩ edge dislocation", "note": "Its record lists doubts.", "PBEsol": -0.02, "r²SCAN": -0.05, "RPBE": -0.02}, {"member": "1/2⟨110⟩ 60° dislocation", "PBEsol": 0.03, "r²SCAN": 0.0, "RPBE": 0.02}], "agreement": {"margin": 0.03, "all methods": {"on_each_member's_sign": {"agree": 0, "disagree": 0, "too_close_to_tell": 2}, "on_each_pair's_order": {"agree": 1, "disagree": 0}}, "r²SCAN against PBEsol": {"on_each_member's_sign": {"agree": 0, "disagree": 0, "too_close_to_tell": 2}, "on_each_pair's_order": {"agree": 1, "disagree": 0}, "mean_difference": -0.03, "mean_absolute_difference_as_percent_of_the_mean_size": null, "mean_absolute_difference_in_changes_between_members_as_percent_of_their_mean_size": 0.0}, "RPBE against PBEsol": {"on_each_member's_sign": {"agree": 0, "disagree": 0, "too_close_to_tell": 2}, "on_each_pair's_order": {"agree": 1, "disagree": 0}, "mean_difference": -0.005, "mean_absolute_difference_as_percent_of_the_mean_size": null, "mean_absolute_difference_in_changes_between_members_as_percent_of_their_mean_size": 20.0}}}]}